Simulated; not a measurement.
{"material": "amorphous Zr₃₆Hf₃₃Si₃₁ oxide", "family": "amorphous high-κ oxides", "design": {"base": "Zr", "second": "Hf", "second_percent": 33, "third": "Si", "third_percent": 31, "fourth": null, "fourth_percent": 0, "nitrogen": 0}, "nominal_atomic_percent": {"Hf": 11.0, "O": 66.67, "Si": 10.33, "Zr": 12.0}, "method": "The learned potential PET-MAD-S 1.6 cooled 6 melts of about 100 atoms (starting temperature 4400 to 4500 K) at 96 to 99 K/ps, with its pressure corrected to DFT's, to 45% of their starting temperature, and then to 300 K in a few ps. r²SCAN+rVV10 then relaxed each glass's atoms and volume at 0 K. Springs kept the hot anions from pairing. So fast a quench leaves more disorder than a real glass has, and the composition may really crystallise or unmix. VASP then calculated the cells in r²SCAN+rVV10 at one k-point, without spin. A cell counts as relaxed if no force is over 0.15 eV/Å. A learned potential proposes how the ions follow a strain or a field, and directions in which it slides are pinned. That can leave one cell's modulus a fifth too high. The moduli are Voigt's averages, an upper bound. Neighbours are counted within 1.32 times the cation's usual distance to its three nearest anions, and their means are over the cations. The mean bond length averages each kind of bond's median. The formation energy is from the elements' crystals and molecules, whose runs had their own cutoff and k-meshes, with no correction. The electrons' responses are plain r²SCAN's. The spectrum is of independent electrons on a finer mesh, with the empty bands raised by HSE06's shift. Tauc's line is fitted where α is 30,000 to 200,000 per cm, and no gap is given where it ends well below the cells' lowest transitions. The index is at 633 nm, from ε∞ in a finite field, with that spectrum's dispersion.", "check_against_measurements": {"summary": "Against measurements on dense films and bulk glasses of oxides and oxynitrides, this method's mean error, and its root-mean-square error in a change, were: density 1% low and 5% (45 cases); Young's modulus 18% low and 21% (29 cases); index 1% high and 3% (34 cases); dielectric constant κ 3% low and 37% (76 cases); Tauc gap 13% low and 23% (31 cases, and 1 with no value). Over amorphous materials of all sorts, they were 1% high and 2% for 50 bond lengths, and 1% high and 13% for 53 coordination numbers. No formation energy or thermal conductivity was compared.", "properties": {"density": {"bar": "met", "least_change_taken_as_resolved": "12%"}, "Young's modulus": {"bar": "missed, with an error in a change of 21% (23% among films), against a bar of 11% and 64% for predicting no change", "least_change_taken_as_resolved": "26%"}, "refractive index": {"bar": "missed, with an error in a change of 4.1% among films, against a bar of 3.5% and 19% for predicting no change", "least_change_taken_as_resolved": "7%"}, "dielectric constant κ": {"bar": "missed, with an error in a change of 37% (45% among films), against a bar of 15% and 90% for predicting no change", "least_change_taken_as_resolved": "57%"}, "Tauc gap": {"bar": "missed, with an error in a change of 23%, against a bar of 9% and 39% for predicting no change", "least_change_taken_as_resolved": "26%"}, "mean bond length": {"bar": "missed, with an error in a change of 2.7% among films, against a bar of 2% and 22% for predicting no change", "least_change_taken_as_resolved": "4%"}, "mean coordination number": {"bar": "missed, with an error in a change of 13% (15% among films), against a bar of 10% and 69% for predicting no change", "least_change_taken_as_resolved": "17%"}}}, "known_limit": "In the comparison with measurements, five of nine films with much La or Zr had a calculated κ of 1.6 to 1.8 times the measured one, though two of LaLuO₃ had a third too little. So a rise in κ that comes from adding either may not be real.", "density_g_per_cm3": {"mean": 5.67, "standard_error": 0.03, "cells": 6}, "youngs_modulus_gpa": {"mean": 102.639, "standard_error": 5.466, "cells": 6}, "refractive_index": {"mean": 1.932, "standard_error": 0.006, "cells": 4}, "static_dielectric_constant": {"mean": 13.933, "standard_error": 0.596, "cells": 4}, "tauc_gap_ev": {"mean": 5.572, "standard_error": 0.068, "cells": 4}, "mean_coordination": {"mean": 5.485, "standard_error": 0.039, "cells": 6}, "mean_bond_length_angstrom": {"mean": 1.996, "standard_error": 0.002, "cells": 6}, "formation_energy_ev_per_atom": {"mean": -3.431, "standard_error": 0.003, "cells": 6}, "reuss_lower_bound_on_youngs_modulus_gpa": 90.824, "neighbours": {"Hf": {"O": {"number": 6.152, "median_distance_angstrom": 2.093}}, "O": {"Hf": {"number": 1.015, "median_distance_angstrom": 2.093}, "Si": {"number": 0.628, "median_distance_angstrom": 1.633}, "Zr": {"number": 1.1, "median_distance_angstrom": 2.115}}, "Si": {"O": {"number": 4.048, "median_distance_angstrom": 1.633}}, "Zr": {"O": {"number": 6.111, "median_distance_angstrom": 2.115}}}, "spectrum": {"note": "Near and below the gap it includes the defect states that so fast a quench leaves.", "photon_energy_ev": [4.6, 5.1, 5.6, 6.1, 6.6, 7.1, 7.6, 8.1, 8.6], "epsilon_2": [0.0, 0.0, 0.038, 0.402, 1.403, 2.643, 3.577, 3.935, 4.119]}, "notes_on_the_results": {"remarks": ["HSE06's highest filled and lowest empty levels at Γ, which may be a defect's, lie 5.35, 5.47, 5.44, 5.51 eV apart in the cells. It puts the six levels on each side of the gap 1.17 eV further apart, on average, than r²SCAN does.", "Tauc's line is fitted to the cells' mean r²SCAN spectrum of independent electrons, raised by that much, where α is 30,000 to 200,000 cm⁻¹. α first reaches 10,000 cm⁻¹ at 5.75 eV and 100,000 cm⁻¹ at 6.35 eV.", "The cells' own indices are 1.916, 1.944, 1.935, 1.932, and those cells' mean density is 5.697 g/cm³."]}, "run_times": ["melt and quench on the learned potential PET-MAD-S 1.6 (with VASP's single points, to correct its pressure), 6 runs (99 to 102 atoms): 3,791 to 6,526 s each on 4 vCPUs (AMD EPYC, Intel Xeon).", "r²SCAN+rVV10 relaxation in VASP, 6 runs (99 to 102 atoms): 240 to 893 s each on 16 vCPUs (AMD EPYC, Intel Xeon).", "r²SCAN response to a field in VASP, 4 runs (99 to 102 atoms): 784 to 2,033 s each on 16 vCPUs (AMD EPYC, Intel Xeon).", "r²SCAN+rVV10 force constants in VASP, 4 runs (99 to 102 atoms): 575 to 862 s each on 16 vCPUs (AMD EPYC, Intel Xeon).", "r²SCAN+rVV10 elastic constants in VASP, 6 runs (99 to 102 atoms): 656 to 1,314 s each on 16 vCPUs (AMD EPYC, Intel Xeon).", "HSE06 levels in VASP, 4 runs (99 to 102 atoms): 119 to 257 s each on 16 vCPUs (AMD EPYC, Intel Xeon).", "r²SCAN optical spectrum in VASP, 4 runs (99 to 102 atoms): 564 to 1,007 s each on 16 vCPUs (AMD EPYC, Intel Xeon)."]}